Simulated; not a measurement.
{"formula": "LaPdAs2", "space_group": "Cmcm", "property": "surface energy and work function", "of": {"face": "(1 1 0)", "termination": "La, with As at 0.62 Å beneath it as cut"}, "method": {"name": "r²SCAN on a slab", "program": "dft", "known_error": "In our r²SCAN tests, work functions were 0.2 eV too low on average and up to 0.7 (37 faces of 16 crystals), and five elements' mean surface energies within 21% of measurement; compounds' are untested."}, "notes": ["The surface stress is rough: in our test on one face of a metal, it went from 0.8 to 1.9 N/m with the mesh and the thickness.", "The cut breaks 19.7 La–As (3.16 to 3.50 Å), 9.9 La–Pd (3.47 Å) and 4.9 Pd–As (2.51 Å) bonds per nm², for the two new faces together.", "The slab is bare and stoichiometric. A learned potential (PET-OMat) chose its cut and starting positions, from which r²SCAN relaxed it. A reconstruction may have been missed, and no other thickness was tried."], "caution": "Some of these results are doubtful; see the notes after them.", "structure": {"cell": {"a": 4.44, "b": 16.433, "c": 4.76}, "sites": [["La", "4c", 0, 0.1092, 0.25], ["Pd", "4c", 0, 0.3173, 0.25], ["As", "4c", 0, 0.4692, 0.25], ["As", "4c", 0, 0.7459, 0.25]], "relaxed_in": "r²SCAN", "starting_structure": "a calculated one from the Alexandria database", "slab": {"atoms": 24, "thickness_A": 12.9, "surface_cell": {"a": 4.76, "b": 8.51, "gamma": 90.0}}}, "values": {"surface_energy_J_per_m2": 0.89, "work_function_eV": 3.09, "tensile_surface_stress_averaged_over_directions_N_per_m": 1.9, "outer_atoms_move_out_from_slab_middle_A": {"La": -0.34}}, "ground_state": {"method": "r²SCAN", "program": "dft", "energy_above_hull_meV_per_atom": 65, "magnetic_order": "none"}, "notes_on_the_results": {"notes": ["The final run, on a finer mesh than the relaxation's, leaves forces of up to 0.19 eV/Å, so the moves are rough.", "The remaining notes are on the crystal's structure and ground state.", "Learned potentials relaxed some other structures of this formula and put them higher, and DFT didn't calculate them, so one may still be lower."]}, "run_times": {"this_property": ["The learned potential PET-OMat, first guess at the structure, which DFT may not use (8 atoms): 9 s on 4 vCPUs (AMD EPYC).", "The learned potential PET-OMat, screening and relaxations of candidate slabs, 3 runs (at most 112 atoms): from 20 s (1 face) to 2.5 min (14 faces) on 16 vCPUs, summing to 3.9 min.", "r²SCAN relaxation in a fixed cell, 3 runs (cell with vacuum): from 29 s (16 atoms, 72 k-points, 5 steps) to 94 s (24 atoms, 40 k-points, 9 steps) on 16 vCPUs (Intel Xeon), summing to 3.0 min.", "r²SCAN single point, 6 runs: from 21 s (8 atoms, 1,274 k-points) to 72 s (24 atoms, 91 k-points, cell with vacuum) on 16 vCPUs (Intel Xeon), summing to 3.8 min.", "Together these used 2.9 vCPU-hours.", "These runs were for 3 cuts of its faces together."]}}